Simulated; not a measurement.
{"formula": "Rb2TlVI6", "space_group": "R-3", "property": "refractive index and optical absorption", "method": {"name": "r²SCAN+U+rVV10 by independent particles, moved to HSE06's gap, without excitons, local fields, phonons or spin–orbit coupling", "program": "dft", "known_error": "We have no test on magnets, and in our tests on 54 other crystals with direct gaps over 1.2 eV, it missed the refractive index measured below the gap by 3% on average."}, "notes": ["In a magnet one shift for all transitions is crude, and those within an ion's own shell, which colour many such crystals, are missing. If p, d or f levels of Tl and I form a band edge, spin–orbit coupling mixes them, which can brighten a weak or forbidden transition, though not one that parity forbids, and can shrink the spread between polarisations.", "Spin–orbit coupling, which is left out, narrows the band gap by an estimated 0.09 eV, and may move the onsets by as much.", "HSE06 can hold up moments and open a false gap in a compound that is really a metal, as many with one d electron or a mixed valence are.", "The onsets share the error of HSE06's gap. In our tests on 44 magnetic insulators of 3d metals, HSE06 missed the measured gap, mostly an edge of absorption, by 0.7 eV on average, and was usually too wide.", "The remaining notes are on the crystal's structure and ground state.", "In our tests on five chlorides and bromides, the gap in r²SCAN with a U was up to 1.5 eV too narrow.", "r²SCAN+U+rVV10 can choose the wrong magnetic order, or give one to a crystal that really has none."], "caution": "Some of these results are doubtful; see the notes after them.", "values": {"refractive_index_at_long_wavelengths": 2.12, "electronic_permittivity": 4.5, "refractive_index_at_589_nm": 2.43, "refractive_index_at_589_nm_by_polarisation": {"across c": 2.36, "along c": 2.57}, "birefringence_at_long_wavelengths": 0.036, "birefringence_at_589_nm": 0.223, "abbe_number": null, "onset_of_direct_absorption_at_1_per_μm_eV": 1.89, "onset_above_band_gap_eV": 0.16, "onset_of_direct_absorption_at_10_per_μm_eV": 2.85, "direct_absorption_at_589_nm_per_μm": 2.7, "efficiency_of_an_ideal_solar_cell_0.5_μm_thick_by_direct_absorption_percent": 20.7}, "structure": {"cell": {"a": 8.728, "c": 19.091}, "sites": [["Rb", "6c", 0, 0, 0.2515], ["Tl", "3a", 0, 0, 0], ["V", "3b", 0, 0, 0.5], ["I", "18f", 0.0448, 0.4391, 0.2494]], "relaxed_in": "r²SCAN+U+rVV10 (U = 1 eV on V)", "starting_structure": "a calculated one from the Alexandria database"}, "ground_state": {"method": "r²SCAN+U+rVV10", "program": "dft", "energy_above_hull_meV_per_atom": 43, "magnetic_order": "antiferromagnetic", "kind_of_order_is_decided_in_this_method": false}, "notes_on_the_results": {"notes": ["Every transition is moved up by 0.78 eV, which makes the least direct gap 1.76 eV, as in HSE06. The band gap in HSE06 is 1.73 eV, and without phonons nothing is absorbed between the two.", "The transition across r²SCAN+U+rVV10's least direct gap is weak: its Kane energy 2|p|²/m is 0.01 eV, as a mean over polarisations (0.00 across c and 0.03 along c). The first transition at that point whose mean Kane energy is 1 eV or more lies 2.84 eV higher.", "Some polarisation reaches 1 per μm at 1.86 eV, and at 2.19 eV all of them do, a spread of 0.32 eV. By axis, it is first reached at 2.17 eV across c and 1.86 eV along c. In between, the strongest absorption falls back to 0.61 per μm, at 2.04 eV.", "Up to 9 eV, the mean ε₂, smoothed by 0.1 eV, has 6 peaks, of which the lowest in energy and the most prominent are 0.66 at 2.2 eV, 3.0 at 3.0 eV, 3.8 at 5.1 eV and 5.3 at 8.0 eV.", "Light of 589 nm lies above the direct gap, so the index there is the real part of a complex one, which we haven't tested and which can change fast with the wavelength. The mean index rises by 0.1255 from 656 to 486 nm, for an Abbe number of 11.4, which doesn't count, since the crystal absorbs at or near those wavelengths.", "Sunlight (AM1.5G) offers 21.6 mA/cm² above the band gap of 1.73 eV, of which a film 500 nm thick on a mirror, with no reflection at its front, absorbs 15.8. With only the radiative loss of a perfect absorber with that gap, a film's efficiency would be 20.7%.", "The order of its spins splits polarisations that the given structure makes alike, so the spread of the onsets is unsure, and the birefringence may owe something to that order.", "The remaining notes are on the crystal's structure and ground state.", "The magnetic order is undecided, since the lowest states are too close to rank with confidence. The spins lie 8.1 Å or more apart and hardly couple, so they would be paramagnetic at all but the lowest temperatures."]}, "run_times": {"this_property": ["HSE06 single point with band energies (20 atoms, 12 k-points, bands at 7 k-points, spin-polarised): 4.9 min on 32 vCPUs (Intel Xeon).", "r²SCAN+U+rVV10 single point with independent-particle optics (20 atoms, 64 k-points, 295 bands, k·p interpolation between the k-points, spin-polarised): 2.9 min on 16 vCPUs (AMD EPYC).", "r²SCAN+U+rVV10 single point with independent-particle optics (20 atoms, 64 k-points, 1 k-point for the optics, 46 empty bands, spin-polarised): 6.9 min on 16 vCPUs (Intel Xeon).", "Together these used 5.2 vCPU-hours."]}}